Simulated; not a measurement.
{"formula": "Pt6Cu5P", "space_group": "C2/m", "property": "optical response and colour of a metal", "method": {"name": "r²SCAN", "program": "dft", "known_error": "In our tests on 21 metals, its reflectance near 633 nm missed the measured one by 4 percentage points in the median, but by 19 to 28 in copper, TiN and AuAl₂, and in an earlier test by 38 in VN."}, "notes": ["The spectrum is that of independent particles, without local fields or spin–orbit coupling. The free electrons' damping isn't calculated, but taken as 0.1 eV. The transitions between bands are smeared by 0.1 eV, and their lifetimes, which would smooth peaks and dips, are left out.", "A reflectance is a flat surface's at normal incidence, and the colour is that of its mirror reflection in daylight. They and ε are means over polarisations. The film is free-standing and has that mean ε, and the sunlight is AM1.5G. The sphere is far smaller than the wavelength, and a value for a range is a mean over photon energy.", "r²SCAN puts the filled d bands of Cu too high, so any transitions from them begin too low, in a true metal by some tenths of an eV.", "The lowest plasmon is taken as the first energy at which ε₁ rises through zero with an ε₂ under 2, or under 5 if that zero is sharp."], "structure": {"cell": {"a": 13.078, "b": 5.704, "c": 4.386, "beta": 100.07}, "sites": [["Pt", "4g", 0, 0.2595, 0], ["Pt", "8j", 0.1573, 0.2581, 0.6254], ["Cu", "2c", 0, 0, 0.5], ["Cu", "4i", 0.1685, 0, 0.1396], ["Cu", "4i", 0.3178, 0, 0.8597], ["P", "2d", 0, 0.5, 0.5]], "relaxed_in": "r²SCAN", "starting_structure": "a calculated one from the Alexandria database"}, "values": {"unscreened_plasma_energy_of_free_electrons_eV": 5.11, "least_unscreened_plasma_energy_over_polarisations_eV": 4.39, "polarisation_of_plasmon_and_onset": "in the direction in which the crystal conducts best", "lowest_plasmon_eV": null, "interband_onset_eV": null, "reflectance_percent": {"450 nm": 54, "550 nm": 59, "633 nm": 59, "650 nm": 59}, "permittivity_at_633_nm": {"ε1": -3.0, "ε2": 23}, "interband_ε2": {"0.5 eV": 54, "0.75 eV": 38, "1 eV": 31, "1.25 eV": 27, "1.5 eV": 25, "2 eV": 23, "3 eV": 13, "5 eV": 6.7}, "plasmonic_quality_−ε1/ε2_at_633_nm": 0.13, "colour_CIELAB": {"L*": 81, "a*": -1, "b*": 4, "C*": 4}, "sunlight_absorbed_by_an_opaque_piece_percent": 38, "daylight_through_a_10_nm_film_percent": 21, "width_of_hyperbolic_range_eV": 0.0, "absorption_of_a_small_sphere_in_water_um2_per_um3": {"400 to 700 nm": 16, "700 to 1350 nm": 5.0}, "mean_interband_ε2_from_800_to_2500_nm": 33}, "ground_state": {"method": "r²SCAN", "program": "dft", "energy_above_hull_meV_per_atom": 43, "magnetic_order": "none"}, "notes_on_the_results": {"notes": ["The free electrons' plasma energy is 5.11 eV (6.1 at 35° from c, 4.7 along b and 4.4 at 25° from a). The plasmon is given for light polarised in the direction in which the crystal conducts best. That polarisation's ε₁ first rises through zero at 5.15 eV, but with an ε₂ of 6.0 that is too damped to count as a plasmon. That polarisation has no plasmon up to 24 eV.", "For light polarised in the direction in which the crystal conducts best, the ε₂ of the transitions between bands is already over 1 at 0.3 eV, the lowest energy that is looked at, so no onset is given.", "At 633 nm, by axis, ε is −6.6 + 21i nearly perpendicular to the ab plane, −4.2 + 25i at 4° from a and 1.8 + 25i along b. Depending on the polarisation, the reflectance runs from 56 to 61%, a contrast of 5 points.", "The absorption of a small sphere of it in water has no strong, clear peak between 0.5 and 5 eV, but rises to 67 μm² per μm³ by 5 eV. The sphere's plasmon needs ε₁ near −3.5 and a small ε₂.", "From 6.86 eV to 7.80 eV, ε₁ is negative for one polarisation and positive for another, and that is the widest of several such stretches. But to count as hyperbolic it has to be larger in size than ε₂ in both, and no such range is 0.05 eV wide. Within that stretch it comes nearest at 7.52 eV, where ε is −0.55 + 5.3i nearly perpendicular to the bc plane and 0.54 + 5.4i at 7° from c."]}, "run_times": {"this_property": ["r²SCAN single point with independent-particle optics (12 atoms, 400 k-points, 100-point k-mesh for the optics, 187 bands, k·p interpolation between the k-points): 47 s on 16 vCPUs (AMD EPYC)."]}}